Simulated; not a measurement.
{"formula": "Ta2Si", "space_group": "I4/mcm", "property": "surface energy and work function", "of": {"face": "(1 0 0)", "termination": "half a plane of Si, with Ta at 1.01 Å beneath it as cut"}, "method": {"name": "r²SCAN on a slab", "program": "dft", "known_error": "In our r²SCAN tests, work functions were 0.2 eV too low on average and up to 0.7 (37 faces of 16 crystals), and five elements' mean surface energies within 21% of measurement; compounds' are untested."}, "notes": ["The surface stress is rough: in our test on one face of a metal, it went from 0.8 to 1.9 N/m with the mesh and the thickness.", "The cut leaves half of one plane on each side, and a face that ends in a whole plane can have very different values.", "The cut breaks 32.1 Ta–Ta (2.85 to 3.26 Å) and 25.7 Ta–Si (2.63 Å) bonds per nm², for the two new faces together.", "The slab is bare and stoichiometric. A learned potential (PET-OMat) chose its cut and starting positions, from which r²SCAN relaxed it. A reconstruction may have been missed, and no other thickness was tried.", "The values leave out spin–orbit coupling."], "structure": {"cell": {"a": 6.169, "c": 5.048}, "sites": [["Ta", "8h", 0.1636, 0.6636, 0], ["Si", "4a", 0, 0, 0.25]], "relaxed_in": "r²SCAN", "starting_structure": "a calculated one from the Materials Project", "slab": {"atoms": 60, "thickness_A": 15.4, "surface_cell": {"a": 5.05, "b": 12.34, "gamma": 90.0}}}, "values": {"surface_energy_J_per_m2": 3.12, "work_function_eV": 4.35, "tensile_surface_stress_averaged_over_directions_N_per_m": 3.5, "outer_atoms_move_out_from_slab_middle_A": {"Si": -0.05}}, "ground_state": {"method": "r²SCAN", "program": "dft", "energy_above_hull_meV_per_atom": 0, "magnetic_order": "none"}, "notes_on_the_results": {"notes": ["Another cut of this face gives 3.15 J/m², as the mean of its two sides.", "Another cut of this face gives 3.23 J/m², as the mean of its two sides.", "The remaining notes are on the crystal's structure and ground state.", "Spin–orbit coupling takes the ground state's density of states at the Fermi level from 0.47 to 0.37 per eV per atom."]}, "run_times": {"this_property": ["The learned potential PET-OMat, first guess at the structure, which DFT may not use (6 atoms): 16 s on 4 vCPUs (AMD EPYC).", "The learned potential PET-OMat, screening and relaxations of candidate slabs, 4 runs (at most 112 atoms): from 25 s (1 face) to 1.7 min (13 faces) on 16 vCPUs, summing to 3.1 min.", "r²SCAN relaxation in a fixed cell, 5 runs (cell with vacuum): from 1.8 min (24 atoms, 64 k-points, 6 steps) to 9.8 min (60 atoms, 24 k-points, 7 steps) on 16 vCPUs, summing to 20 min.", "r²SCAN single point, 6 runs: from 23 s (24 atoms, 121 k-points, cell with vacuum) to 5.0 min (60 atoms, 55 k-points, cell with vacuum) on 16 vCPUs, summing to 9.7 min.", "r²SCAN single point, 3 runs (6 atoms): from 32 s (1,815 k-points) to 37 s (2,178 k-points) on 4 vCPUs (AMD EPYC), summing to 1.8 min.", "Together these used 9.0 vCPU-hours.", "These runs were for 5 cuts of its faces together."]}}